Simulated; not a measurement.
{"formula": "CaTi4(PO4)6", "space_group": "R-3", "property": "vacancy", "of": {"defect": "P vacancy", "charge": 0}, "method": {"name": "r²SCAN supercell, relaxed in a fixed cell", "program": "dft", "known_error": "In 25 pure metals the vacancy's energy was 0.3 eV from the measured one on average and up to 1.1 eV off, and five vacancies other than O's in compounds with a gap were 0.2 to 1.1 eV too low; no alloy or metallic compound was checked, and of magnetic compounds only two oxides, whose O vacancies were 0.3 and 0.9 eV too high."}, "notes": ["It is in a supercell of 140 atoms that repeats every 12.2 Å.", "In the compound the chemical potential of P is at most its element's, and wherever it is lower, the vacancy costs less by as much.", "Only the neutral defect was calculated, though in a crystal with a gap a charged one may cost less.", "The remaining notes are on the crystal's structure and ground state.", "In a wide-gap oxide of Ti, V, Nb, Ta, Mo or W, the gap in r²SCAN is typically 0 to 15% below the measured edge of absorption, by our tests."], "structure": {"cell": {"a": 8.402, "c": 22.045}, "sites": [["Ca", "3a", 0, 0, 0], ["Ti", "6c", 0, 0, 0.1479], ["Ti", "6c", 0, 0, 0.3583], ["P", "18f", 0.0055, 0.2873, 0.7477], ["O", "18f", 0.0015, 0.812, 0.1929], ["O", "18f", -0.0089, 0.8171, 0.9135], ["O", "18f", 0.0666, 0.2134, 0.6949], ["O", "18f", 0.0672, 0.2165, 0.4047]], "relaxed_in": "r²SCAN", "starting_structure": "a calculated one from the Materials Project"}, "values": {"formation_energy_with_its_atom_put_in_its_element_eV": 12.16, "the_same_with_no_atom_moved_eV": 16.82, "element_as": "black P (space group Cmce; measured enthalpies usually start from red P or else from white P, which lies higher)", "change_of_net_moment_muB": 1.0}, "ground_state": {"method": "r²SCAN", "program": "dft", "energy_above_hull_meV_per_atom": 0, "magnetic_order": "none"}, "notes_on_the_results": {"notes": ["Relaxing moves the nearest atoms: 4 O by between 0.22 Å inwards and 0.15 Å outwards. That counts only the distance from the site, and the whole move is up to 2.28 Å. The distances that shorten by 0.4 Å or more, to under 3.6 Å, are 1 O–O from 2.54 to 1.29 Å, 1 O–O from 2.52 to 1.40 Å, 1 O–Ti from 3.81 to 2.98 Å, 1 O–Ti from 3.96 to 3.15 Å, 1 O–P from 3.89 to 3.33 Å, 1 O–O from 3.86 to 2.86 Å and 5 more, which may include new bonds.", "The crystal's gap in r²SCAN is 3.34 eV, and the vacancy leaves 3.0 electrons in it, about 0.5 eV above the valence band, and 1.0 empty states in it, about 2.3 eV above the valence band. Further empty levels lie down to about 0.2 eV under the conduction band, and further filled levels lie up to about 0.2 eV above the valence band.", "A learned potential (PET-OMat) gave DFT its first guess. It also pushed the atoms around this vacancy to look for other minima, and the lowest that it reached in that way led DFT to the same energy as another starting structure. From the undistorted crystal, DFT reached the same energy. Ten further starting structures for DFT had a new bond or two between the vacancy's anions, or one anion moved into the empty site. Those gave no clearly lower form. Also relaxed: the same site from a starting structure with bonded anions, 0.17 eV higher (its largest move is O's 1.48 Å, its shortest new contact is O–O at 1.31 Å and its highest filled level lies about 0.6 eV above the valence band); the same site from a starting structure with an anion in the empty site, 0.21 eV higher (its largest move is O's 1.68 Å, its shortest new contact is O–O at 1.31 Å and its highest filled level lies about 0.8 eV above the valence band); the same site from a starting structure with bonded anions, 0.28 eV higher (its largest move is O's 1.02 Å, its shortest new contact is O–O at 1.30 Å and its highest filled level lies about 1.4 eV above the valence band); the same site from a starting structure with bonded anions, 0.31 eV higher; the same site from a starting structure with bonded anions, 0.35 eV higher; the same site from a starting structure with an anion in the empty site, 0.39 eV higher; the same site from a starting structure with an anion in the empty site, 0.47 eV higher; the same site from a starting structure with an anion in the empty site, 0.67 eV higher; the same site from a starting structure with bonded anions, 1.49 eV higher."]}, "run_times": {"this_property": ["The learned potential PET-OMat, relaxations of a supercell with a vacancy (139 atoms, 1 defect position): 5.2 min on 16 vCPUs (AMD EPYC).", "r²SCAN relaxation in a fixed cell, 27 runs (4 k-points): from 53 s (139 atoms, 9 steps) to 4.4 min (139 atoms, spin-polarised, 9 steps) on 16 vCPUs, summing to 66 min.", "r²SCAN single point, 30 runs: from 16 s (35 atoms, 108 k-points) to 6.1 min (139 atoms, 3×3×3 k-mesh, spin-polarised) on 16 vCPUs, summing to 47 min.", "r²SCAN single point (35 atoms, 16 k-points): 14 s on 4 vCPUs (Intel Xeon).", "Together these used 32 vCPU-hours.", "Its runs, timed or not, include those on the perfect crystal, but not any shared ones behind its element's energy."]}}